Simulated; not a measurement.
{"formula": "LiInP2Se6", "space_group": "C2", "property": "spin–orbit splittings at the band edges", "method": {"name": "r²SCAN with spin–orbit coupling", "program": "dft", "known_error": "In our tests on 11 semiconductors with no atom heavier than tellurium, r²SCAN's split-off energies were typically 5% under the measured ones (in Carrier and Wei, arXiv:cond-mat/0403409), while its gaps are usually too narrow, and its spin splittings have had only one test against measurement (Sakano et al., arXiv:1205.3005)."}, "notes": ["The bands, and so the gap, were made self-consistent with spin–orbit coupling, with no atom moved.", "Coordinates of k are in the reciprocal axes of the conventional cell.", "The remaining notes are on the crystal's structure and ground state.", "The gap in r²SCAN+rVV10 is typically 20 to 30% too narrow, by our tests."], "structure": {"cell": {"a": 6.411, "b": 11.112, "c": 7.135, "beta": 106.91}, "sites": [["Li", "2a", 0, 0, 0], ["In", "2a", 0, 0.6656, 0], ["P", "4c", 0.053, 0.3325, 0.164], ["Se", "4c", 0.2447, 0.1682, 0.2545], ["Se", "4c", 0.2473, 0.496, 0.255], ["Se", "4c", 0.2534, 0.8338, 0.2529]], "relaxed_in": "r²SCAN+rVV10", "starting_structure": "a calculated one, made by putting other elements into a structure from the Materials Project or the Crystallography Open Database and relaxing it with the learned potential PET-OMat"}, "values": {"r²SCAN_gap_without_the_coupling_eV": 1.58, "r²SCAN_gap_with_the_coupling_eV": 1.56, "valence_top_at": "near k = (0.33, 1, −0.33)", "conduction_bottom_at": "Γ", "valence_spin_splitting_meV": 10, "conduction_spin_splitting_meV": 0, "conduction_spin_splitting_coefficient_α_eV_Å": 0.15}, "ground_state": {"method": "r²SCAN+rVV10", "program": "dft", "energy_above_hull_meV_per_atom": 0, "magnetic_order": "none"}, "notes_on_the_results": {"notes": ["Without the coupling, neither edge is a threefold level that lies clear of the other bands, so no split-off energy is given.", "Spins at the valence edge: the band's two branches lie 9.6 meV apart. The edge is a valley away from the k-points at which time reversal makes them meet, so it has no linear coefficient. Of such points the band comes nearest to the edge at the zone-boundary point k = (0, 1, 0), 114 meV lower, near which its branches part by 2αk, with α of 0.06 eV Å roughly along [1 0 −1], under 0.05 roughly along [3 0 2], and next to nothing at right angles to both.", "Spins at the conduction edge: the band's two branches lie within 1 meV of each other. Near Γ they part by 2αk, with a linear coefficient α of 0.15 eV Å across [2 0 −3] and 0.05 along it. The spins point towards the point or away from it, in a radial pattern, one way where k lies roughly along [1 0 3] and the other way where it lies across that. Their component along any one axis makes up at most 53% of their squared length, with each direction of k weighted by its splitting squared. Rashba's pattern makes up 10% of the spins' squared length, with the same weights."]}, "run_times": {"this_property": ["r²SCAN single point, 2 runs (10 atoms): 14 s (36 k-points) and 27 s (160 k-points) on 4 vCPUs (Intel Xeon).", "r²SCAN single point with band energies (10 atoms, 36 k-points, bands at 109 k-points): 26 s on 16 vCPUs (Intel Xeon).", "r²SCAN single point with band energies, 2 runs (10 atoms, 36 k-points): 18 s (bands at 54 k-points) and 26 s (bands at 51 k-points) on 4 vCPUs (Intel Xeon).", "r²SCAN+SOC single point with band energies (10 atoms, 36 k-points, with a search for the band edges over many further k-points): 45 s on 16 vCPUs (Intel Xeon).", "Together these used 25 vCPU-minutes."]}}